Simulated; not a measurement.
{"series": "C on N in cubic BN", "what_changes": "the dopant's concentration, and with it the shape of its ordered array", "about": "These values are gathered from the members' own records, and the series may have further members that aren't given here. A pair of members is compared in the methods that have both. The methods disagree on it if two put it in opposite orders, each by more than any stated margin, and it's otherwise too close to tell if one is within that margin. Signs are counted likewise. A percentage is null where the mean size is within the margin. Agreement between methods doesn't show that they're right.", "quantities": [{"quantity": "free electrons for each dopant, with holes negative", "methods_and_checks": ["Plane-wave PAW calculations in VASP 6.6.1 (our patched build) of ordered supercells with the undoped lattice, on r²SCAN's structures (with rVV10 in a layered host), with no spin–orbit coupling. Our own script unfolds their bands onto the host's."], "members": [{"member": "1.56% of the N sites (1.3×10²¹ cm⁻³)", "note": "It lowers its site's symmetry to the point group 3m. Another site or form lies close, and the other methods might prefer it. In HSE06, r²SCAN, TASK and LAK it has a moment. In HSE06, r²SCAN, TASK and LAK other states lie between the host's edges, so the cell's own gap is narrower.", "HSE06": 0.0, "r²SCAN": 0.0, "TASK": 0.0, "LAK": 0.0}, {"member": "3.12% of the N sites (2.7×10²¹ cm⁻³)", "note": "Another site or form lies close, and the other methods might prefer it. In HSE06 it mixes so much with the band that its mass is rough.", "HSE06": -1.0, "r²SCAN": -1.0, "TASK": -1.0, "LAK": -1.0}, {"member": "6.25% of the N sites (5.3×10²¹ cm⁻³)", "note": "In HSE06, r²SCAN, TASK and LAK its effect on the Fermi level is uncertain. In HSE06, r²SCAN, TASK and LAK it mixes so much with the band that its mass is rough.", "HSE06": -1.0, "r²SCAN": -1.0, "TASK": -1.0, "LAK": -1.0}], "agreement": {"margin": 0.15, "all methods": {"on_each_member's_sign": {"agree": 2, "disagree": 0, "too_close_to_tell": 1}, "on_each_pair's_order": {"agree": 2, "disagree": 0, "too_close_to_tell": 1}}, "r²SCAN against HSE06": {"on_each_member's_sign": {"agree": 2, "disagree": 0, "too_close_to_tell": 1}, "on_each_pair's_order": {"agree": 2, "disagree": 0, "too_close_to_tell": 1}, "mean_difference": 0.0, "mean_absolute_difference_as_percent_of_the_mean_size": 0.0, "mean_absolute_difference_in_changes_between_members_as_percent_of_their_mean_size": 0.0}, "TASK against HSE06": {"on_each_member's_sign": {"agree": 2, "disagree": 0, "too_close_to_tell": 1}, "on_each_pair's_order": {"agree": 2, "disagree": 0, "too_close_to_tell": 1}, "mean_difference": 0.0, "mean_absolute_difference_as_percent_of_the_mean_size": 0.0, "mean_absolute_difference_in_changes_between_members_as_percent_of_their_mean_size": 0.0}, "LAK against HSE06": {"on_each_member's_sign": {"agree": 2, "disagree": 0, "too_close_to_tell": 1}, "on_each_pair's_order": {"agree": 2, "disagree": 0, "too_close_to_tell": 1}, "mean_difference": 0.0, "mean_absolute_difference_as_percent_of_the_mean_size": 0.0, "mean_absolute_difference_in_changes_between_members_as_percent_of_their_mean_size": 0.0}}}, {"quantity": "the change in the gap between the host's band edges, at the undoped lattice, in eV", "methods_and_checks": ["Plane-wave PAW calculations in VASP 6.6.1 (our patched build) of ordered supercells with the undoped lattice, on r²SCAN's structures (with rVV10 in a layered host), with no spin–orbit coupling. Our own script unfolds their bands onto the host's. None of these functionals has the carriers' dynamical screening, which narrows a real doped crystal's gap, and only the hybrid has part of their exchange. The gap's narrowing by carriers missed our check: for Si in β-Ga₂O₃ and Zn in GaAs, HSE06 gave only about 12% of that inferred from measurements, and the meta-GGAs about 5%. For 11 isovalent dopants in tetrahedral hosts and In₂O₃, HSE06's change of gap, with the lattice free, always had the measured sign, and a median error of 0.02 eV, or 18% (15 to 34% in the meta-GGAs). It missed our check on the differences between one host's dopants. The array's shape matters. For 147 dopants in two shapes of cell, scaled to one concentration, r²SCAN's change of gap differed by a median of 0.012 eV (28% of it), and for one in ten by over 0.04 eV, or more than its own size. The edges are the host's own, at Γ and at X, and each is the mean of any states that the dopant splits, at one k-point of the cell. Its own states, a split-off one or another valley may lie further into the gap."], "members": [{"member": "1.56% of the N sites (1.3×10²¹ cm⁻³)", "note": "It lowers its site's symmetry to the point group 3m. Another site or form lies close, and the other methods might prefer it. In HSE06, r²SCAN, TASK and LAK it has a moment. In HSE06, r²SCAN, TASK and LAK other states lie between the host's edges, so the cell's own gap is narrower.", "HSE06": -0.042, "r²SCAN": -0.052, "TASK": -0.07, "LAK": -0.058}, {"member": "3.12% of the N sites (2.7×10²¹ cm⁻³)", "note": "Another site or form lies close, and the other methods might prefer it. In HSE06 it mixes so much with the band that its mass is rough.", "HSE06": -0.342, "r²SCAN": -0.243, "TASK": -0.264, "LAK": -0.255}, {"member": "6.25% of the N sites (5.3×10²¹ cm⁻³)", "note": "In HSE06, r²SCAN, TASK and LAK its effect on the Fermi level is uncertain. In HSE06, r²SCAN, TASK and LAK it mixes so much with the band that its mass is rough.", "HSE06": -0.517, "r²SCAN": -0.334, "TASK": -0.373, "LAK": -0.354}], "agreement": {"margin": 0.01, "all methods": {"on_each_member's_sign": {"agree": 3, "disagree": 0}, "on_each_pair's_order": {"agree": 3, "disagree": 0}}, "r²SCAN against HSE06": {"on_each_member's_sign": {"agree": 3, "disagree": 0}, "on_each_pair's_order": {"agree": 3, "disagree": 0}, "mean_difference": 0.0907, "mean_absolute_difference_as_percent_of_the_mean_size": 32.4, "mean_absolute_difference_in_changes_between_members_as_percent_of_their_mean_size": 40.6}, "TASK against HSE06": {"on_each_member's_sign": {"agree": 3, "disagree": 0}, "on_each_pair's_order": {"agree": 3, "disagree": 0}, "mean_difference": 0.0647, "mean_absolute_difference_as_percent_of_the_mean_size": 27.7, "mean_absolute_difference_in_changes_between_members_as_percent_of_their_mean_size": 36.2}, "LAK against HSE06": {"on_each_member's_sign": {"agree": 3, "disagree": 0}, "on_each_pair's_order": {"agree": 3, "disagree": 0}, "mean_difference": 0.078, "mean_absolute_difference_as_percent_of_the_mean_size": 29.5, "mean_absolute_difference_in_changes_between_members_as_percent_of_their_mean_size": 37.7}}}, {"quantity": "the change in the gap once the lattice is free, in eV", "methods_and_checks": ["Plane-wave PAW calculations in VASP 6.6.1 (our patched build) of ordered supercells with the undoped lattice, on r²SCAN's structures (with rVV10 in a layered host), with no spin–orbit coupling. Our own script unfolds their bands onto the host's. None of these functionals has the carriers' dynamical screening, which narrows a real doped crystal's gap, and only the hybrid has part of their exchange. The gap's narrowing by carriers missed our check: for Si in β-Ga₂O₃ and Zn in GaAs, HSE06 gave only about 12% of that inferred from measurements, and the meta-GGAs about 5%. For 11 isovalent dopants in tetrahedral hosts and In₂O₃, HSE06's change of gap, with the lattice free, always had the measured sign, and a median error of 0.02 eV, or 18% (15 to 34% in the meta-GGAs). It missed our check on the differences between one host's dopants. The array's shape matters. For 147 dopants in two shapes of cell, scaled to one concentration, r²SCAN's change of gap differed by a median of 0.012 eV (28% of it), and for one in ten by over 0.04 eV, or more than its own size. The edges are the host's own, at Γ and at X, and each is the mean of any states that the dopant splits, at one k-point of the cell. Its own states, a split-off one or another valley may lie further into the gap. To that is added the undoped host's change of gap, in r²SCAN, under the strain that would free the doped cell."], "members": [{"member": "1.56% of the N sites (1.3×10²¹ cm⁻³)", "note": "It lowers its site's symmetry to the point group 3m. Another site or form lies close, and the other methods might prefer it. In HSE06, r²SCAN, TASK and LAK it has a moment. In HSE06, r²SCAN, TASK and LAK other states lie between the host's edges, so the cell's own gap is narrower.", "HSE06": -0.046, "r²SCAN": -0.056, "TASK": -0.074, "LAK": -0.062}, {"member": "3.12% of the N sites (2.7×10²¹ cm⁻³)", "note": "Another site or form lies close, and the other methods might prefer it. In HSE06 it mixes so much with the band that its mass is rough.", "HSE06": -0.349, "r²SCAN": -0.249, "TASK": -0.27, "LAK": -0.261}, {"member": "6.25% of the N sites (5.3×10²¹ cm⁻³)", "note": "In HSE06, r²SCAN, TASK and LAK its effect on the Fermi level is uncertain. In HSE06, r²SCAN, TASK and LAK it mixes so much with the band that its mass is rough.", "HSE06": -0.529, "r²SCAN": -0.347, "TASK": -0.386, "LAK": -0.367}], "agreement": {"margin": 0.01, "all methods": {"on_each_member's_sign": {"agree": 3, "disagree": 0}, "on_each_pair's_order": {"agree": 3, "disagree": 0}}, "r²SCAN against HSE06": {"on_each_member's_sign": {"agree": 3, "disagree": 0}, "on_each_pair's_order": {"agree": 3, "disagree": 0}, "mean_difference": 0.0907, "mean_absolute_difference_as_percent_of_the_mean_size": 31.6, "mean_absolute_difference_in_changes_between_members_as_percent_of_their_mean_size": 39.8}, "TASK against HSE06": {"on_each_member's_sign": {"agree": 3, "disagree": 0}, "on_each_pair's_order": {"agree": 3, "disagree": 0}, "mean_difference": 0.0647, "mean_absolute_difference_as_percent_of_the_mean_size": 27.1, "mean_absolute_difference_in_changes_between_members_as_percent_of_their_mean_size": 35.4}, "LAK against HSE06": {"on_each_member's_sign": {"agree": 3, "disagree": 0}, "on_each_pair's_order": {"agree": 3, "disagree": 0}, "mean_difference": 0.078, "mean_absolute_difference_as_percent_of_the_mean_size": 28.8, "mean_absolute_difference_in_changes_between_members_as_percent_of_their_mean_size": 36.9}}}, {"quantity": "the lattice's mean linear strain over the dopants' density, in Å³", "methods_and_checks": ["r²SCAN in VASP 6.6.1 (our patched build): the stress of an ordered supercell, relaxed at the undoped lattice, over the host's stiffness. Against measured lattices, for 17 dopants in Si, Ge, diamond, GaAs, GaSb and two oxides, the median error in the strain over the dopants' density was 0.25 Å³, or 9%, with every sign right, which passed our check. In those oxides, Nb's in SrTiO₃ was 1% too large, and Sn's in In₂O₃ 37% too small. It has no layered host."], "members": [{"member": "1.56% of the N sites (1.3×10²¹ cm⁻³)", "note": "It lowers its site's symmetry to the point group 3m. Another site or form lies close, and the other methods might prefer it. In HSE06, r²SCAN, TASK and LAK it has a moment. In HSE06, r²SCAN, TASK and LAK other states lie between the host's edges, so the cell's own gap is narrower.", "r²SCAN": 0.71}, {"member": "3.12% of the N sites (2.7×10²¹ cm⁻³)", "note": "Another site or form lies close, and the other methods might prefer it. In HSE06 it mixes so much with the band that its mass is rough.", "r²SCAN": 0.63}, {"member": "6.25% of the N sites (5.3×10²¹ cm⁻³)", "note": "In HSE06, r²SCAN, TASK and LAK its effect on the Fermi level is uncertain. In HSE06, r²SCAN, TASK and LAK it mixes so much with the band that its mass is rough.", "r²SCAN": 0.6}]}, {"quantity": "the Fermi level's depth into the valence band, in eV", "methods_and_checks": ["Plane-wave PAW calculations in VASP 6.6.1 (our patched build) of ordered supercells with the undoped lattice, on r²SCAN's structures (with rVV10 in a layered host), with no spin–orbit coupling. Our own script unfolds their bands onto the host's. The rise of the absorption edge, or of the Fermi level over the valence edge, missed our check: for 10 donors in oxides and GaN, HSE06's was always above the measured one, by a median of 0.24 eV, or 82%, and the meta-GGAs' by 0.23 to 0.29 eV. It had the right order in 39 of the 41 pairs of one lab's samples that differ by over 0.05 eV. Between two shapes of cell, for 120 donors and acceptors in r²SCAN, the dopant's effect on the Fermi level differed by a median of 0.006 eV (2% of its depth), and for one in ten by over 0.04 eV (9%). Its effect on the mass differed by under 4% of the mass for nine in ten."], "members": [{"member": "3.12% of the N sites (2.7×10²¹ cm⁻³)", "note": "Another site or form lies close, and the other methods might prefer it. In HSE06 it mixes so much with the band that its mass is rough.", "HSE06": 0.275, "r²SCAN": 0.259, "TASK": 0.265, "LAK": 0.264}, {"member": "6.25% of the N sites (5.3×10²¹ cm⁻³)", "note": "In HSE06, r²SCAN, TASK and LAK its effect on the Fermi level is uncertain. In HSE06, r²SCAN, TASK and LAK it mixes so much with the band that its mass is rough.", "HSE06": 0.417, "r²SCAN": 0.381, "TASK": 0.391, "LAK": 0.388}], "agreement": {"margin": 0.03, "all methods": {"on_each_member's_sign": {"agree": 2, "disagree": 0}, "on_each_pair's_order": {"agree": 1, "disagree": 0}}, "r²SCAN against HSE06": {"on_each_member's_sign": {"agree": 2, "disagree": 0}, "on_each_pair's_order": {"agree": 1, "disagree": 0}, "mean_difference": -0.026, "mean_absolute_difference_as_percent_of_the_mean_size": 7.5, "mean_absolute_difference_in_changes_between_members_as_percent_of_their_mean_size": 14.1}, "TASK against HSE06": {"on_each_member's_sign": {"agree": 2, "disagree": 0}, "on_each_pair's_order": {"agree": 1, "disagree": 0}, "mean_difference": -0.018, "mean_absolute_difference_as_percent_of_the_mean_size": 5.2, "mean_absolute_difference_in_changes_between_members_as_percent_of_their_mean_size": 11.3}, "LAK against HSE06": {"on_each_member's_sign": {"agree": 2, "disagree": 0}, "on_each_pair's_order": {"agree": 1, "disagree": 0}, "mean_difference": -0.02, "mean_absolute_difference_as_percent_of_the_mean_size": 5.8, "mean_absolute_difference_in_changes_between_members_as_percent_of_their_mean_size": 12.7}}}, {"quantity": "the holes' optical mass, in free electron masses", "methods_and_checks": ["Plane-wave PAW calculations in VASP 6.6.1 (our patched build) of ordered supercells with the undoped lattice, on r²SCAN's structures (with rVV10 in a layered host), with no spin–orbit coupling. Our own script unfolds their bands onto the host's. The masses missed our check against measured plasma energies: for 10 pairs of host and dopant, HSE06's median error was 32%, and the meta-GGAs' 19 to 34%. In HSE06, Mo in In₂O₃ got no mass, and counts as a miss. P in Ge was within 1%, Sn in In₂O₃ about 10% too light, C in GaAs 45% too heavy, and Nb in SrTiO₃ 65% too light. Two labs' masses for Al in ZnO themselves differ by a factor of 1.8. Between two shapes of cell, for 120 donors and acceptors in r²SCAN, the dopant's effect on the Fermi level differed by a median of 0.006 eV (2% of its depth), and for one in ten by over 0.04 eV (9%). Its effect on the mass differed by under 4% of the mass for nine in ten."], "members": [{"member": "3.12% of the N sites (2.7×10²¹ cm⁻³)", "note": "Another site or form lies close, and the other methods might prefer it. In HSE06 it mixes so much with the band that its mass is rough.", "HSE06": 0.743, "r²SCAN": 0.777, "TASK": 0.738, "LAK": 0.769}, {"member": "6.25% of the N sites (5.3×10²¹ cm⁻³)", "note": "In HSE06, r²SCAN, TASK and LAK its effect on the Fermi level is uncertain. In HSE06, r²SCAN, TASK and LAK it mixes so much with the band that its mass is rough.", "HSE06": 0.733, "r²SCAN": 0.783, "TASK": 0.741, "LAK": 0.776}], "agreement": {"margin": 0.06, "all methods": {"on_each_member's_sign": {"agree": 2, "disagree": 0}, "on_each_pair's_order": {"agree": 0, "disagree": 0, "too_close_to_tell": 1}}, "r²SCAN against HSE06": {"on_each_member's_sign": {"agree": 2, "disagree": 0}, "on_each_pair's_order": {"agree": 0, "disagree": 0, "too_close_to_tell": 1}, "mean_difference": 0.042, "mean_absolute_difference_as_percent_of_the_mean_size": 5.7, "mean_absolute_difference_in_changes_between_members_as_percent_of_their_mean_size": null}, "TASK against HSE06": {"on_each_member's_sign": {"agree": 2, "disagree": 0}, "on_each_pair's_order": {"agree": 0, "disagree": 0, "too_close_to_tell": 1}, "mean_difference": 0.0015, "mean_absolute_difference_as_percent_of_the_mean_size": 0.9, "mean_absolute_difference_in_changes_between_members_as_percent_of_their_mean_size": null}, "LAK against HSE06": {"on_each_member's_sign": {"agree": 2, "disagree": 0}, "on_each_pair's_order": {"agree": 0, "disagree": 0, "too_close_to_tell": 1}, "mean_difference": 0.0345, "mean_absolute_difference_as_percent_of_the_mean_size": 4.7, "mean_absolute_difference_in_changes_between_members_as_percent_of_their_mean_size": null}}}, {"quantity": "the holes' optical mass over that of the undoped host's rigid bands with as many, less one, in %", "methods_and_checks": ["Plane-wave PAW calculations in VASP 6.6.1 (our patched build) of ordered supercells with the undoped lattice, on r²SCAN's structures (with rVV10 in a layered host), with no spin–orbit coupling. Our own script unfolds their bands onto the host's. Between two shapes of cell, for 120 donors and acceptors in r²SCAN, the dopant's effect on the Fermi level differed by a median of 0.006 eV (2% of its depth), and for one in ten by over 0.04 eV (9%). Its effect on the mass differed by under 4% of the mass for nine in ten."], "members": [{"member": "3.12% of the N sites (2.7×10²¹ cm⁻³)", "note": "Another site or form lies close, and the other methods might prefer it. In HSE06 it mixes so much with the band that its mass is rough.", "HSE06": 6.0, "r²SCAN": 8.0, "TASK": 7.0, "LAK": 8.0}, {"member": "6.25% of the N sites (5.3×10²¹ cm⁻³)", "note": "In HSE06, r²SCAN, TASK and LAK its effect on the Fermi level is uncertain. In HSE06, r²SCAN, TASK and LAK it mixes so much with the band that its mass is rough.", "HSE06": 0.0, "r²SCAN": 4.0, "TASK": 3.0, "LAK": 4.0}], "agreement": {"margin": 8.0, "all methods": {"on_each_member's_sign": {"agree": 0, "disagree": 0, "too_close_to_tell": 2}, "on_each_pair's_order": {"agree": 0, "disagree": 0, "too_close_to_tell": 1}}, "r²SCAN against HSE06": {"on_each_member's_sign": {"agree": 0, "disagree": 0, "too_close_to_tell": 2}, "on_each_pair's_order": {"agree": 0, "disagree": 0, "too_close_to_tell": 1}, "mean_difference": 3.0, "mean_absolute_difference_as_percent_of_the_mean_size": null, "mean_absolute_difference_in_changes_between_members_as_percent_of_their_mean_size": null}, "TASK against HSE06": {"on_each_member's_sign": {"agree": 0, "disagree": 0, "too_close_to_tell": 2}, "on_each_pair's_order": {"agree": 0, "disagree": 0, "too_close_to_tell": 1}, "mean_difference": 2.0, "mean_absolute_difference_as_percent_of_the_mean_size": null, "mean_absolute_difference_in_changes_between_members_as_percent_of_their_mean_size": null}, "LAK against HSE06": {"on_each_member's_sign": {"agree": 0, "disagree": 0, "too_close_to_tell": 2}, "on_each_pair's_order": {"agree": 0, "disagree": 0, "too_close_to_tell": 1}, "mean_difference": 3.0, "mean_absolute_difference_as_percent_of_the_mean_size": null, "mean_absolute_difference_in_changes_between_members_as_percent_of_their_mean_size": null}}}]}